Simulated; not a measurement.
{"formula": "ZrSb", "space_group": "P2_13", "property": "orbital make-up of the electronic states", "method": {"name": "r²SCAN, with Löwdin's projections of the states", "program": "our DFT code", "known_error": "In our tests on 61 crystals, our DFT code and VASP agreed within 0.05 eV on a centre and 1 point on a share nine times in ten, but another choice of orbitals often changes a share by 10 to 60% of itself, and typically moves a centre by 0.1 eV, or by 0.3 for an early metal's d and 0.7 for a metal's p."}, "notes": ["Our DFT code projects the states on free atoms' orbitals, made orthogonal by Löwdin's method, and our own script averages over energy, so counts and shares are approximate.", "A shell's centre is the mean energy of the middle 80% of its filled states, over all its element's atoms, and its marks are the means around their 10% and 90% points. Its count includes its share of the bonds, so a formally empty shell has one too.", "Energies are from the Fermi level, and states are counted down to −17 eV. A shell may have gaps between its marks, so its centre is a mean and needn't be a level. Weight in a distant band can pull a mark far out, and the centre too.", "Densities of states are of both spins, and are converged to about 5%, except beside narrow peaks and in dips. Those at the Fermi level are averaged over about 0.1 eV, so beside a steep edge they take in its tail.", "The rest of the states lies in shells that aren't named, such as most elements' outer s, or in no orbital, as between the atoms. Most metals' empty p shells aren't projected on, so their neighbours' counts and shares take in part of that weight.", "These states are calculated without spin–orbit coupling, which would split Sb 5p.", "The remaining notes are on the crystal's structure and ground state.", "A real form can lie above another if it is made at high pressure or temperature. DFT can also misrank two forms, as r²SCAN puts rutile above anatase, and hcp Co above bcc."], "values": {"filled_shells": {"Zr 4d": {"electrons_per_atom": 3.2, "centre_eV": -2.02, "lower_mark_eV": -6.3, "upper_mark_eV": -0.4}, "Sb 5s": {"electrons_per_atom": 1.5, "centre_eV": -9.83, "lower_mark_eV": -11.1, "upper_mark_eV": -6.4}, "Sb 5p": {"electrons_per_atom": 3.5, "centre_eV": -3.23, "lower_mark_eV": -5.6, "upper_mark_eV": -1.2}}, "states_at_the_fermi_level_per_eV_per_atom": 0.44, "mean_states_per_eV_per_atom_in_ranges_from_the_fermi_level": {"−1.5 to 0 eV": 0.74, "−0.3 to 0 eV": 0.46, "0 to 0.3 eV": 0.38, "0 to 1.5 eV": 0.58}, "shares_at_the_fermi_level_percent": {"Zr 4d": 79, "Sb 5p": 14, "Sb 5s": 2, "the rest": 5}, "states_at_the_fermi_level_per_eV_per_atom_of_its_element": {"Zr 4d": 0.69, "Sb 5s": 0.014, "Sb 5p": 0.13}}, "structure": {"cell": {"a": 5.674}, "sites": [["Zr", "4a", 0.1064, 0.1064, 0.1064], ["Sb", "4a", 0.4073, 0.4073, 0.4073]], "relaxed_in": "r²SCAN", "starting_structure": "a calculated one from the Materials Project"}, "ground_state": {"method": "r²SCAN", "program": "our DFT code", "energy_above_hull_meV_per_atom": 9, "magnetic_order": "none"}, "notes_on_the_results": {"notes": ["Within 1.5 eV of the Fermi level the density of states, per eV and atom and averaged over about 0.1 eV, is highest (1.26) at −1.25 eV. It stays above half of that from −1.78 to −0.98 eV, which reaches beyond those 1.5 eV. Within 1.5 eV of the Fermi level it is lowest (0.35) at +0.25 eV.", "The remaining notes are on the crystal's structure and ground state.", "The crystal lies 9 meV per atom above another structure of this formula, one from the Materials Project in space group Cmcm."]}, "run_times": {"this_property": ["Our DFT code, r²SCAN single point with density of states (8 atoms, 6×6×6 k-mesh, 12×12×12 k-mesh for the density of states): 46 s on 4 vCPUs (AMD EPYC)."]}}